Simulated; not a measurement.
{"formula": "Sr2CuTaS5", "space_group": "Cmc2_1", "property": "orbital make-up of the electronic states", "method": {"name": "r²SCAN, with Löwdin's projections of the states", "program": "our DFT code", "known_error": "In our tests on 61 crystals, our DFT code and VASP agreed within 0.05 eV on a centre and 1 point on a share nine times in ten, but another choice of orbitals often changes a share by 10 to 60% of itself, and typically moves a centre by 0.1 eV, or by 0.3 for an early metal's d and 0.7 for a metal's p."}, "notes": ["Our DFT code projects the states on free atoms' orbitals, made orthogonal by Löwdin's method, and our own script averages over energy, so counts and shares are approximate.", "A shell's centre is the mean energy of the middle 80% of its filled states, over all its element's atoms, and its marks are the means around their 10% and 90% points. Its count includes its share of the bonds, so a formally empty shell has one too.", "Energies are from the Fermi level, and states are counted down to −12 eV, or −17 for Ta 5d and S 3p. A shell may have gaps between its marks, so its centre is a mean and needn't be a level. Weight in a distant band can pull a mark far out, and the centre too.", "Densities of states are of both spins, and are converged to about 5%, except beside narrow peaks and in dips. Those at the Fermi level are averaged over about 0.1 eV, so beside a steep edge they take in its tail.", "The rest of the states lies in shells that aren't named, such as most elements' outer s, or in no orbital, as between the atoms. Most metals' empty p shells aren't projected on, so their neighbours' counts and shares take in part of that weight.", "The empty d shell of Sr is projected on for the shares, and not for the counts.", "The d shell of Sr is wide enough to take in part of the neighbours' states, so its weight at the Fermi level can be too high.", "These states are calculated without spin–orbit coupling, which would split Ta 5d.", "The remaining notes are on the crystal's structure and ground state.", "r²SCAN puts Cu's and Ag's filled d levels too high, so such a compound's gap is typically 0.6 to 1.1 eV too narrow, and can close."], "structure": {"cell": {"a": 3.775, "b": 17.23, "c": 12.03}, "sites": [["Sr", "4a", 0, 0.1108, 0], ["Sr", "4a", 0, 0.1203, 0.3654], ["Cu", "4a", 0, 0.4236, 0.2463], ["Ta", "4a", 0, 0.1972, 0.6686], ["S", "4a", 0, 0.0621, 0.6393], ["S", "4a", 0, 0.2885, 0.0295], ["S", "4a", 0, 0.2984, 0.3109], ["S", "4a", 0, 0.3429, 0.6774], ["S", "4a", 0, 0.4969, 0.4021]], "relaxed_in": "r²SCAN", "starting_structure": "a calculated one from the Alexandria database"}, "values": {"filled_shells": {"Cu 3d": {"electrons_per_atom": 9.6, "centre_eV": -2.47, "lower_mark_eV": -4.2, "upper_mark_eV": -0.8}, "Ta 5d": {"electrons_per_atom": 3.6, "centre_eV": null, "lower_mark_eV": null, "upper_mark_eV": -1.2}, "S 3p": {"electrons_per_atom": 5.0, "centre_eV": -2.91, "lower_mark_eV": -5.1, "upper_mark_eV": -0.9}}, "states_at_the_fermi_level_per_eV_per_atom": 0.091, "mean_states_per_eV_per_atom_in_ranges_from_the_fermi_level": {"−1.5 to 0 eV": 0.62, "−0.3 to 0 eV": 0.17, "0 to 0.3 eV": 0.11, "0 to 1.5 eV": 0.23}, "shares_at_the_fermi_level_percent": {"S 3p": 45, "Ta 5d": 28, "Cu 3d": 18, "Sr 4d": 3, "the rest": 5}, "states_at_the_fermi_level_per_eV_per_atom_of_its_element": {"Sr 4d": 0.013, "Cu 3d": 0.15, "Ta 5d": 0.23, "S 3p": 0.074}}, "ground_state": {"method": "r²SCAN", "program": "our DFT code", "energy_above_hull_meV_per_atom": 69, "magnetic_order": "none"}, "notes_on_the_results": {"notes": ["Part of Ta 5d lies far down, among the s bands, which pull its lower mark down to −10.2 eV, and can pull its centre too, which comes out at −4.19 eV, so neither is given as a value.", "Within 1.5 eV of the Fermi level the density of states, per eV and atom and averaged over about 0.1 eV, is highest (1.08) at −0.85 eV. Within 1.5 eV of the Fermi level it is lowest (0.080) at +0.05 eV."]}, "run_times": {"this_property": ["Our DFT code, r²SCAN single point with density of states, 2 runs (18 atoms, 300 k-points, 1,944-point k-mesh for the density of states): 2.6 to 3.7 min each on 16 vCPUs (AMD EPYC).", "Of these, the runs added for the analysis of the shells (methods run: r²SCAN) used 42 vCPU-minutes.", "Of these, the runs added for the analysis of the Fermi level (methods run: r²SCAN) used 59 vCPU-minutes.", "A calculation may also rest on runs that weren't added for it."]}}